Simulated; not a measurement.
{"formula": "TlBiS2", "space_group": "R-3m", "property": "point defect", "of": {"defect": "Tb on Bi's site"}, "method": {"name": "r²SCAN+rVV10 supercell at one k-point, searched from several starting structures in PBEsol, corrected for its size, and set against HSE06's band edges, with the 4f electrons of Tb held in the core, as many as Tb³⁺ has", "program": "VASP 6.6.1, with our DFT code for the band edges and the permittivity, and pydefect 0.10.1 for the correction", "known_error": "This sort of defect wasn't checked systematically, but donors' levels deeper than 0.1 eV were 0.4 eV from measured ones on average, and anion vacancies' 0.6 eV; any level at which the 4f shell of Tb gains or loses an electron is missing, and so is any charge that needs one; formation energies were 0.5 eV off for Schottky and Frenkel pairs, nearly all in halides, and a like calculation of neutral oxygen vacancies was 0.8 eV off."}, "notes": ["Charges from +2 to −2 were calculated, in a supercell of 48 atoms whose images lie 11.3 Å apart. There, at one mean-value k-point, away from Γ, VASP relaxed 17 defect structures with PBEsol, and then, with r²SCAN+rVV10, the best at each charge that the defect held. A relaxation stops, often at its first step in the second functional, once it is predicted to gain under 4 meV more in the first or 8 meV in the second, and that gain is counted. One that runs out of steps may have up to 50 meV left. The size correction (after Kumagai and Oba) uses a static permittivity of 63 to 101 by axis.", "The 4f electrons of Tb are held in the core, so any band edge, level or trapping that they would bring is left out.", "An electron that might trap itself beside it wasn't sought. Only the nearest neighbours are listed, so longer bonds may be left out.", "The remaining notes are on the crystal's structure and ground state.", "The ground state's two gaps alone don't show whether spin–orbit coupling has inverted the bands.", "Without spin–orbit coupling, the gap in r²SCAN+rVV10 of a compound of Pb, Bi or Po can be far wider than the real one, as it is in PbTe and Bi₂Te₃.", "With spin–orbit coupling a gap in r²SCAN+rVV10 is usually too narrow, unless the bands are inverted, so it needn't be nearer the real one than the gap without."], "caution": "Some of these results are doubtful; see the notes after them.", "values": {"host_band_gap_eV": 0.83, "stable_charges": [0], "transition_levels": [], "formation_energy_with_fermi_level_at_valence_band_top_eV": {"0": -0.01}, "formation_energy_with_fermi_level_in_mid_gap_eV": -0.01, "growth_for_these_energies": {"favours_the_defect": "most", "chemical_potentials_from_elements_at_0_K_eV": {"Tb": -4.93, "Bi": 0.0}, "in_equilibrium_with": ["solid TlTbS₂ from the Materials Project"]}}, "structure": {"cell": {"a": 4.095, "c": 22.098}, "sites": [["Tl", "3a", 0, 0, 0], ["Bi", "3b", 0, 0, 0.5], ["S", "6c", 0, 0, 0.2376]], "relaxed_in": "r²SCAN+rVV10", "starting_structure": "a measured one from the Crystallography Open Database"}, "ground_state": {"method": "r²SCAN+rVV10", "program": "our DFT code", "energy_above_hull_meV_per_atom": 0, "magnetic_order": "none"}, "notes_on_the_results": {"notes": ["Aligned by the mean electrostatic potential, HSE06's valence-band top lies 0.15 eV below r²SCAN+rVV10's, and its conduction-band bottom 0.07 eV above r²SCAN+rVV10's, whose gap is 0.61 eV with the supercell's settings. These values leave out spin–orbit coupling, which narrows the ground state's gap by 0.52 eV. Unless it is said below, a deep level stays put while those edges move, so its depth changes by that edge's shift.", "The defect is neutral at every Fermi level, with no level in the gap.", "At a charge of 0, it has 6 S at 2.76 Å, where Bi had 6 S at 2.84 Å.", "With the Fermi level at the valence-band top, the formation energy is 1.56 eV at a charge of +2. By these runs that charge is never stable, and in a larger cell the defect may not keep it.", "When neutral it costs about nothing, so it mixes freely with the host."]}, "run_times": {"this_property": ["Our DFT code, r²SCAN single point, 2 runs (4 atoms): 3 s (100 k-points) and 3 s (392 k-points) on 4 vCPUs (AMD EPYC).", "Our DFT code, r²SCAN single point with band energies, 2 runs (4 atoms, 256 k-points): 3 s (bands at 14 k-points) and 5 s (bands at 150 k-points) on 4 vCPUs (AMD EPYC).", "Our DFT code, HSE06 single point with band energies (4 atoms, 196 k-points, bands at 1 k-point): 44 s on 16 vCPUs (Intel Xeon).", "Our DFT code, r²SCAN single point with band energies (4 atoms, 196 k-points, bands at 4 k-points): 7 s on 4 vCPUs (Intel Xeon).", "Our DFT code, r²SCAN DFPT Γ-point phonons, permittivity and Born charges with their ground state (4 atoms, 392 k-points, further k-points of its own for the field's response): 30 s on 16 vCPUs (Intel Xeon).", "Our DFT code, r²SCAN DFPT Γ-point phonons with their ground state (4 atoms, 1,728 k-points): 38 s on 16 vCPUs (Intel Xeon).", "pydefect, finite-size charge corrections, 15 runs: 2 to 3 s each on 4 vCPUs, summing to 38 s.", "Its runs, timed or not, include those on the perfect crystal, and any on an element, but not those behind its hull of competing phases."]}}